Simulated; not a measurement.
{"formula": "LiLa4PdO8", "space_group": "Cmmm", "property": "relaxed structure and formation energy", "method": {"name": "r²SCAN", "program": "dft", "known_error": "On oxides and halides in our tests, it missed measured formation enthalpies by 0.07 eV per atom and volumes by 1% on average. Its competing phases and elements may have used any of our builds. Put on one zero, their energies agreed within 0.13 meV per atom in nine of ten, but about one magnetic run in fifty ended in another state."}, "notes": ["A learned potential took the relaxation's first steps, and DFT finished it. No distortion of lower symmetry was looked for, except any that an order of spins or orbitals brings, so the crystal may be unstable against one.", "The hull is built from a list of measured and predicted phases of these elements, in the same method. Most of those were relaxed by a learned potential and then loosely by DFT, which in a few left the potential's cell as it was.", "In our tests the cohesive energies of 22 transition metals missed by 0.4 eV per atom on average, and a compound carries its elements' errors in proportion.", "A label such as La1 counts that element's sites, in the structure's order.", "Our list of phases has no other structure of this formula, so none was compared.", "Its gap is called direct or indirect in the zone of the magnetic cell, which is twice as large as the crystal's primitive cell and folds its bands.", "r²SCAN can choose the wrong magnetic order, or give one to a crystal that really has none."], "caution": "Some of these results are doubtful; see the notes after them.", "values": {"formation_energy_eV_per_atom": -2.985, "energy_above_hull_meV_per_atom": 13, "cohesive_energy_eV_per_atom": 6.14, "band_gap_eV": 0.22, "gap_is_direct": false, "least_direct_gap_eV": 0.25, "density_g_per_cm3": 6.48, "volume_Å3_per_atom": 14.59, "magnetic_order": "antiferromagnetic", "kind_of_order_is_decided_in_this_method": true, "net_moment_μB_per_formula_unit": 0.0, "dimensions_of_bonding": 3, "is_polar": false, "nearest_neighbours_Å": {"Pd–O": 1.99, "Li–O": 2.05, "La–O": 2.38}, "neighbours": {"Li": "4 O at 2.05 Å [LiO₄ square]", "La1": "8 O (4 at 2.38 and 4 at 2.74 Å) [LaO₈ cube]", "La2": "8 O (4 at 2.39 and 4 at 2.75 Å) [LaO₈ cube]", "Pd": "4 O at 1.99 Å [PdO₄ square]", "O1": "4 La (2 at 2.38 and 2 at 2.39 Å)", "O2": "1 Pd at 1.99 Å, 1 Li at 2.05 Å and 4 La (2 at 2.74 and 2 at 2.75 Å)"}, "shortest_distances_of_other_pairs_Å": {"Li–La": 3.4, "La–Pd": 3.41, "La–La": 3.72}, "lowest_mixture_of_other_formulas": [{"formula": "La4PdO7", "space_group": "P-1", "share_of_atoms": 0.429, "formation_energy_eV_per_atom": -3.205, "structure_is_by_analogy": true}, {"formula": "La2O3", "space_group": "P-3m1", "share_of_atoms": 0.357, "formation_energy_eV_per_atom": -3.683, "structure_is_from": "the Materials Project"}, {"formula": "Li2PdO3", "space_group": "C2/m", "share_of_atoms": 0.214, "formation_energy_eV_per_atom": -1.443, "structure_is_from": "the Materials Project"}], "energy_above_that_mixture_meV_per_atom": 13}, "structure": {"cell": {"a": 5.707, "b": 12.537, "c": 5.708}, "sites": [["Li", "2a", 0, 0, 0], ["La", "4i", 0, 0.3518, 0], ["La", "4j", 0, 0.1491, 0.5], ["Pd", "2c", 0.5, 0, 0.5], ["O", "8m", 0.25, 0.25, 0.2488], ["O", "8o", 0.2536, 0, 0.2538]], "relaxed_in": "r²SCAN", "before_relaxation": {"source": "a guess, made by putting other elements into another crystal's structure, and relaxing or resizing it with learned potentials", "space_group": "Cmmm", "cell": {"a": 5.704, "b": 12.37, "c": 5.705}, "sites": [["Li", "2a", 0, 0, 0], ["La", "4i", 0, 0.354, 0], ["La", "4j", 0, 0.1476, 0.5], ["Pd", "2c", 0.5, 0, 0.5], ["O", "8m", 0.25, 0.25, 0.2485], ["O", "8o", 0.2525, 0, 0.2528]]}}, "notes_on_the_results": {"notes": ["Through its 4 O, Li shares edges with 8 La, and corners with 4 Pd. Through its 8 O, each La shares a face with 1 La, edges with 2 Li, 8 La and 2 Pd, and corners with 4 La. Through its 4 O, Pd shares edges with 8 La, and corners with 4 Li.", "The formation energy is relative to bcc Li, double hcp La, fcc Pd (ferromagnetic in r²SCAN, unlike the real metal; the moments lower that metal by about 10 meV per Pd atom) and O₂ molecules.", "The La₄PdO₇ in the mixture lies 6 meV per atom below a measured form, which is in space group C2/m (COD 1000484).", "The relaxed crystal is itself among the listed phases, one built by analogy with a form of LiLa₄AuO₈.", "Without a U, the gap in r²SCAN of a compound with moments on an open d shell can be several times too narrow."]}, "run_times": {"relaxation_and_ground_state": ["The learned potential PET-MAD, first guess at the structure, which DFT may not use (14 atoms): 13 s on 4 vCPUs (AMD EPYC).", "r²SCAN single point, 5 runs (14 atoms): from 6 s (96 k-points, light settings) to 26 s (144 k-points, spin-polarised, light settings) on 4 vCPUs, summing to 82 s.", "r²SCAN single point, 8 runs (spin-polarised): from 5 s (28 atoms, 48 k-points, light settings) to 22 s (28 atoms, 288 k-points) on 16 vCPUs, summing to 1.9 min.", "r²SCAN relaxation, 2 runs (spin-polarised): 21 s (14 atoms, 200 k-points, 6 steps) and 43 s (28 atoms, 288 k-points, 4 steps) on 16 vCPUs.", "r²SCAN single point with band energies, 3 runs (28 atoms, 288 k-points, spin-polarised): from 25 s (bands at 20 k-points) to 1.9 min (bands at 106 k-points) on 16 vCPUs, summing to 3.0 min.", "Together these used 1.7 vCPU-hours."]}}